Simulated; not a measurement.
{"material": "amorphous Ca₀.₆Sc₀.₄O₁.₂ on GaN", "family": "amorphous insulators on GaN and silicon carbide", "design": {"channel": "GaN", "host": "Ca", "guest": "Sc", "share": 0.4, "nitrogen": 0}, "what": "one cell of amorphous Ca₀.₆Sc₀.₄O₁.₂", "formula": "Ca30Sc20O60", "method": "Quenched from the melt with the learned potential PET-MAD, which also gave the vibrations, and relaxed with its cell in r²SCAN (our DFT code). The gap with vibrations is from one snapshot, so its difference from the gap at rest is noisy. A gap is at Γ. It passes over one filled level for every 20 anions, and up to as many empty ones that are spread over fewer than ten atoms. Our DFT code is version 0.2.0, and VASP is version 6.6.1, in our patched build r10. PET-MAD gives forces in two ways, as the gradient of its energy and by a quicker direct prediction, which needn't agree with it. This cell was quenched with the gradient, and the glasses in the method's own check against measurements with the direct forces. The optical permittivity is from r²SCAN in VASP.", "check_against_measurements": {"summary": "Barriers for holes were compared with 18 photoemission values from three groups, mostly of simple oxides on GaN. A change of insulator within one group's values was 0.63 eV off, against 1.03 eV for predicting no change, but among the metal oxides alone it was hardly better than predicting no change. Barriers for electrons failed the same check (1.6 eV off, no better than no change), and oxynitrides, the interface's own dipole and the other properties are unchecked.", "properties": {"barrier for holes": {"bar": "missed, with an error in a change of 0.63 eV, where 0.5 was allowed and predicting no change gives 1.03", "least_change_taken_as_resolved": "0.65 eV"}}, "failed": {"barrier for electrons": "an error in a change of 1.63 eV, against a bar of 0.50 and 1.60 for predicting no change"}}, "known_limit": "Against 12 measured cases on GaN and SiC, ten of this method's conduction edges were within about 0.8 eV, as often high as low. MgO's was about 3 eV too low, and that of an oxide of Al and Ti 1.5 eV too high. So a change in the barrier for electrons between insulators was no better than predicting none.", "caveats": ["By our own rule, a cell is partly crystallised if its cations' strongest Bragg peak is over half a perfect crystal's. Glassy ones have 0.15 to 0.4 of it, and some lie between.", "The hybrid's gaps of these glasses can miss those of real films by about 2 eV either way. Silica's is 9.9 eV against a measured 8.9 (Afanas'ev and Stesmans, 2000), and MgO's barriers on GaN are 2.3 eV for holes and 0.1 for electrons, against a measured 1.2 and 2.8 (Supardan and colleagues, 2019)."], "quench_ps": 13.8, "partly_crystallised": false, "density_g_cm3": 3.134, "optical_permittivity_zz": 3.481, "gap_ev": {"r2scan": 3.671, "hse06": 4.666, "dielectric_dependent_pbe0": 5.723, "dielectric_dependent_pbe0_with_vibrations": 5.426}, "cations": {"Ca": {"anions_around": 5.467, "median_bond_angstrom": 2.343}, "Sc": {"anions_around": 5.25, "median_bond_angstrom": 2.081}}, "largest_force_left_ev_angstrom": 0.027, "structure_from_learned_potential": {"lattice_angstrom": [[11.773, 0.0, 0.0], [0.0, 11.773, 0.0], [0.0, 0.0, 11.773]], "sites_fractional": [["Ca", 0.3554, 0.343, 0.2567], ["O", 0.11, 0.2975, 0.8732], ["Sc", 0.2736, 0.4081, 0.8412], ["Ca", 0.7131, 0.5996, 0.4206], ["O", 0.302, 0.4181, 0.4468], ["O", 0.7871, 0.7493, 0.335], ["O", 0.9837, 0.8185, 0.4268], ["Sc", 0.6575, 0.3463, 0.3501], ["Sc", 0.4191, 0.5539, 0.422], ["O", 0.1881, 0.2274, 0.1821], ["Sc", 0.9648, 0.3804, 0.4995], ["O", 0.058, 0.0592, 0.3009], ["O", 0.0379, 0.5089, 0.5676], ["O", 0.4753, 0.0009, 0.8636], ["Sc", 0.8252, 0.8737, 0.455], ["Ca", 0.1627, 0.8574, 0.3695], ["Sc", 0.876, 0.4371, 0.2502], ["O", 0.7613, 0.7469, 0.0642], ["Ca", 0.6047, 0.7549, 0.9656], ["Ca", 0.6895, 0.8503, 0.2057], ["O", 0.8111, 0.4206, 0.4297], ["Ca", 0.2319, 0.2434, 0.5579], ["Ca", 0.7639, 0.229, 0.0965], ["O", 0.5069, 0.421, 0.3471], ["Sc", 0.2369, 0.0784, 0.2686], ["O", 0.5839, 0.5028, 0.5478], ["O", 0.2688, 0.7311, 0.0263], ["O", 0.7742, 0.0286, 0.0901], ["O", 0.3247, 0.3823, 0.6822], ["Ca", 0.6955, 0.0946, 0.5009], ["Ca", 0.2271, 0.5249, 0.5975], ["O", 0.3974, 0.1492, 0.5976], ["O", 0.3956, 0.6416, 0.5773], ["O", 0.1722, 0.8531, 0.6548], ["Ca", 0.3627, 0.9152, 0.994], ["Ca", 0.569, 0.905, 0.7293], ["O", 0.6102, 0.7022, 0.7834], ["Sc", 0.361, 0.5674, 0.041], ["O", 0.5395, 0.6638, 0.3459], ["O", 0.8019, 0.5512, 0.6598], ["O", 0.6402, 0.194, 0.9436], ["Ca", 0.4653, 0.332, 0.5428], ["Ca", 0.5219, 0.358, 0.9483], ["O", 0.78, 0.9822, 0.3299], ["O", 0.704, 0.4914, 0.2427], ["Ca", 0.8678, 0.8808, 0.9875], ["Ca", 0.4998, 0.5563, 0.7193], ["Ca", 0.8173, 0.967, 0.7222], ["Sc", 0.7085, 0.409, 0.61], ["O", 0.4994, 0.6665, 0.0982], ["Ca", 0.4959, 0.1764, 0.7679], ["O", 0.9826, 0.5472, 0.9306], ["O", 0.2298, 0.0364, 0.4411], ["Ca", 0.2905, 0.0094, 0.7219], ["Ca", 0.1523, 0.5639, 0.3218], ["Ca", 0.0351, 0.7195, 0.5889], ["O", 0.1647, 0.56, 0.7776], ["Ca", 0.376, 0.7598, 0.2267], ["O", 0.3405, 0.5721, 0.2614], ["O", 0.0289, 0.4063, 0.3248], ["O", 0.0572, 0.2395, 0.472], ["O", 0.6157, 0.3544, 0.7451], ["O", 0.3857, 0.1472, 0.3166], ["O", 0.9655, 0.886, 0.1577], ["O", 0.5554, 0.9883, 0.4147], ["O", 0.4114, 0.5119, 0.8866], ["O", 0.9074, 0.7924, 0.7287], ["O", 0.939, 0.5878, 0.2112], ["O", 0.1237, 0.736, 0.2311], ["O", 0.2083, 0.4942, 0.0065], ["O", 0.9257, 0.0833, 0.8266], ["Sc", 0.5428, 0.5421, 0.2113], ["Ca", 0.0474, 0.3953, 0.0275], ["O", 0.3635, 0.2665, 0.8979], ["Sc", 0.7608, 0.7054, 0.7032], ["Sc", 0.021, 0.2034, 0.7603], ["Sc", 0.6257, 0.0234, 0.9719], ["O", 0.539, 0.9345, 0.0966], ["O", 0.8661, 0.0109, 0.5484], ["Sc", 0.3985, 0.0268, 0.4736], ["Sc", 0.0504, 0.2364, 0.2969], ["O", 0.4571, 0.4329, 0.1091], ["O", 0.7081, 0.8042, 0.5722], ["O", 0.2583, 0.9413, 0.1685], ["O", 0.9028, 0.3129, 0.6801], ["O", 0.134, 0.1185, 0.6754], ["O", 0.8985, 0.214, 0.2357], ["O", 0.7045, 0.9091, 0.8782], ["Ca", 0.7534, 0.2161, 0.788], ["Ca", 0.223, 0.1719, 0.9785], ["O", 0.0498, 0.791, 0.9522], ["O", 0.215, 0.9968, 0.9056], ["Sc", 0.1336, 0.835, 0.0949], ["O", 0.3548, 0.8405, 0.4037], ["Ca", 0.546, 0.0744, 0.2454], ["O", 0.418, 0.9049, 0.6118], ["Ca", 0.5366, 0.8071, 0.4734], ["Ca", 0.0703, 0.9137, 0.8066], ["Sc", 0.1297, 0.6323, 0.9251], ["Ca", 0.0469, 0.0503, 0.5088], ["O", 0.6601, 0.0795, 0.6946], ["O", 0.1865, 0.6826, 0.4755], ["O", 0.6466, 0.2755, 0.5062], ["O", 0.6416, 0.2306, 0.2378], ["Ca", 0.9722, 0.4891, 0.7491], ["Sc", 0.896, 0.0365, 0.2248], ["O", 0.8653, 0.3921, 0.0856], ["Sc", 0.3011, 0.7821, 0.5614], ["Ca", 0.8389, 0.5788, 0.0455], ["Sc", 0.9442, 0.7475, 0.2616]]}, "structure_after_r2scan": {"lattice_angstrom": [[11.911, -0.106, -0.006], [-0.106, 11.677, -0.148], [-0.006, -0.148, 11.666]], "sites_fractional": [["Ca", 0.3536, 0.3413, 0.2547], ["O", 0.1116, 0.2986, 0.8718], ["Sc", 0.2718, 0.4064, 0.8397], ["Ca", 0.7118, 0.6023, 0.4241], ["O", 0.3004, 0.4167, 0.4413], ["O", 0.7899, 0.7485, 0.3336], ["O", 0.9863, 0.824, 0.4298], ["Sc", 0.6553, 0.3485, 0.3546], ["Sc", 0.4127, 0.5548, 0.4164], ["O", 0.1921, 0.2287, 0.1857], ["Sc", 0.9618, 0.3812, 0.5007], ["O", 0.0601, 0.0595, 0.2989], ["O", 0.0352, 0.5137, 0.569], ["O", 0.4783, 0.9974, 0.8646], ["Sc", 0.8273, 0.875, 0.4562], ["Ca", 0.1676, 0.8558, 0.372], ["Sc", 0.874, 0.4341, 0.2504], ["O", 0.7574, 0.7413, 0.0558], ["Ca", 0.5988, 0.751, 0.964], ["Ca", 0.695, 0.8504, 0.2025], ["O", 0.8094, 0.4202, 0.431], ["Ca", 0.2318, 0.2376, 0.5575], ["Ca", 0.7634, 0.2243, 0.0969], ["O", 0.5051, 0.4218, 0.3463], ["Sc", 0.2371, 0.08, 0.2707], ["O", 0.5854, 0.5036, 0.5521], ["O", 0.2701, 0.7305, 0.0294], ["O", 0.7742, 0.0223, 0.0883], ["O", 0.3215, 0.3838, 0.6781], ["Ca", 0.6984, 0.0977, 0.4988], ["Ca", 0.2233, 0.5233, 0.5946], ["O", 0.3971, 0.1497, 0.5994], ["O", 0.3924, 0.6397, 0.5756], ["O", 0.1758, 0.8509, 0.6582], ["Ca", 0.3615, 0.9161, 0.9936], ["Ca", 0.569, 0.9024, 0.7275], ["O", 0.6048, 0.7022, 0.7783], ["Sc", 0.359, 0.5636, 0.0477], ["O", 0.5394, 0.6631, 0.3464], ["O", 0.8036, 0.5571, 0.6622], ["O", 0.6385, 0.1914, 0.9461], ["Ca", 0.4621, 0.3326, 0.5398], ["Ca", 0.5191, 0.3575, 0.9454], ["O", 0.7861, 0.9823, 0.3308], ["O", 0.704, 0.4894, 0.2444], ["Ca", 0.8675, 0.8723, 0.9804], ["Ca", 0.4927, 0.556, 0.7191], ["Ca", 0.817, 0.9724, 0.7231], ["Sc", 0.7059, 0.4123, 0.6156], ["O", 0.5006, 0.6631, 0.0992], ["Ca", 0.5022, 0.172, 0.7666], ["O", 0.9847, 0.5483, 0.9339], ["O", 0.2306, 0.0396, 0.4433], ["Ca", 0.2906, 0.0128, 0.7233], ["Ca", 0.1489, 0.5641, 0.314], ["Ca", 0.0359, 0.7206, 0.5887], ["O", 0.1667, 0.5578, 0.7787], ["Ca", 0.3809, 0.7638, 0.2231], ["O", 0.3377, 0.5727, 0.2556], ["O", 0.0252, 0.4071, 0.3264], ["O", 0.0564, 0.241, 0.4745], ["O", 0.6176, 0.3571, 0.7534], ["O", 0.3878, 0.1475, 0.3184], ["O", 0.9631, 0.8821, 0.1546], ["O", 0.5563, 0.9887, 0.4135], ["O", 0.409, 0.5104, 0.8889], ["O", 0.907, 0.7988, 0.7325], ["O", 0.9403, 0.5852, 0.2118], ["O", 0.1215, 0.7371, 0.23], ["O", 0.2065, 0.4922, 0.0093], ["O", 0.9229, 0.093, 0.8299], ["Sc", 0.5463, 0.5403, 0.2105], ["Ca", 0.0438, 0.3959, 0.027], ["O", 0.362, 0.263, 0.8919], ["Sc", 0.7585, 0.7109, 0.7074], ["Sc", 0.0193, 0.2066, 0.7567], ["Sc", 0.6268, 0.0188, 0.9709], ["O", 0.5398, 0.9292, 0.0961], ["O", 0.8669, 0.0166, 0.5505], ["Sc", 0.3993, 0.0256, 0.4725], ["Sc", 0.0533, 0.2379, 0.2964], ["O", 0.4564, 0.4282, 0.1097], ["O", 0.7093, 0.8047, 0.5719], ["O", 0.2611, 0.9407, 0.1714], ["O", 0.9022, 0.3173, 0.6801], ["O", 0.131, 0.1144, 0.6763], ["O", 0.9065, 0.213, 0.2259], ["O", 0.705, 0.9043, 0.8728], ["Ca", 0.7548, 0.2215, 0.7934], ["Ca", 0.2216, 0.1763, 0.9786], ["O", 0.0554, 0.7922, 0.9492], ["O", 0.2169, 0.9985, 0.9081], ["Sc", 0.1343, 0.837, 0.0953], ["O", 0.3561, 0.8413, 0.4047], ["Ca", 0.5439, 0.0737, 0.2455], ["O", 0.418, 0.9067, 0.6128], ["Ca", 0.5366, 0.8086, 0.474], ["Ca", 0.0711, 0.9175, 0.806], ["Sc", 0.1339, 0.632, 0.9277], ["Ca", 0.0447, 0.0496, 0.5042], ["O", 0.6616, 0.0807, 0.695], ["O", 0.1859, 0.6825, 0.4729], ["O", 0.6429, 0.277, 0.5105], ["O", 0.652, 0.2237, 0.2469], ["Ca", 0.9695, 0.4957, 0.7496], ["Sc", 0.898, 0.0355, 0.221], ["O", 0.861, 0.3896, 0.0817], ["Sc", 0.3019, 0.7808, 0.5633], ["Ca", 0.8395, 0.5759, 0.0464], ["Sc", 0.9472, 0.7484, 0.2632]]}, "run_times": ["r²SCAN and HSE06 on the channel's crystal in our DFT code (4 atoms): 11 s on 16 vCPUs (Intel Xeon).", "melt and quench of the insulator on the channel with PET-MAD, 10 runs (287 atoms): 1,112 to 1,714 s each on 16 vCPUs (AMD EPYC, Intel Xeon).", "r²SCAN relaxation of the stack in our DFT code, 10 runs (377 atoms): 511 to 2,278 s each on 16 vCPUs (Intel Xeon).", "melt, quench and vibrations of the glass with PET-MAD, on its energy's gradient, 6 runs (110 atoms): 3,689 to 4,301 s each on 4 vCPUs (AMD EPYC).", "r²SCAN relaxation of the glass in our DFT code, 6 runs (110 atoms): 99 to 524 s each on 16 vCPUs (AMD EPYC, Intel Xeon).", "levels of the glass in our DFT code, once with HSE06 and twice with dielectric-dependent PBE0, 6 runs (110 atoms): 279 to 791 s each on 16 vCPUs (AMD EPYC, Intel Xeon)."]}